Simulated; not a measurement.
{"formula": "MgCu2Zn4", "space_group": "I4/mmm", "property": "Bader charges", "method": {"name": "r²SCAN, with Bader's analysis of the density", "program": "our DFT code", "known_error": "In our tests on over 100 crystals, our DFT code's and VASP's mean charges of an element differed by 0.01 e in the median, and by about 0.3 e at most, in perchlorates, where our DFT code's match a calculation with all the electrons."}, "notes": ["A Bader charge is not an oxidation state: in a salt it's usually smaller, and in an alloy it also counts how the atoms share the space.", "Our own script averages the atoms' charges, and gives any maximum of the density on a bond between two like atoms of a non-metal or metalloid to those atoms.", "Electrons between the atoms, as in an electride, count as an atom's unless the density has a maximum there."], "structure": {"cell": {"a": 6.366, "c": 4.902}, "sites": [["Mg", "2a", 0, 0, 0], ["Cu", "4d", 0, 0.5, 0.25], ["Zn", "8h", 0.3044, 0.3044, 0]], "relaxed_in": "r²SCAN", "starting_structure": "a calculated one from the Alexandria database"}, "values": {"mean_charges_e": {"Mg": 1.59, "Cu": -0.2, "Zn": -0.3}, "mean_basin_volumes_Å3": {"Mg": 6.3, "Cu": 13.7, "Zn": 16.4}}, "ground_state": {"method": "r²SCAN", "program": "our DFT code", "energy_above_hull_meV_per_atom": 82, "magnetic_order": "none"}, "run_times": {"this_property": ["Our DFT code, r²SCAN single point with Bader charges (7 atoms, 864 k-points): 19 s on 4 vCPUs (AMD EPYC)."]}}